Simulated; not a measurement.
{"formula": "Ca3(SeO4)(TeO3)2", "space_group": "P2_1", "property": "refractive index and optical absorption", "method": {"name": "r²SCAN by independent particles, moved to HSE06's gap, without excitons, local fields, phonons or spin–orbit coupling", "program": "dft", "known_error": "In our tests on 54 crystals with direct gaps over 1.2 eV, it missed the refractive index measured below the gap by 3% on average, while Abbe numbers were about a quarter too high, and absorption near the edge was often only half the measured."}, "notes": ["If p, d or f levels of Te form a band edge, spin–orbit coupling mixes them, which can brighten a weak or forbidden transition, though not one that parity forbids.", "Coordinates of k are in the reciprocal axes of the conventional cell.", "The remaining notes are on the crystal's structure and ground state.", "The gap in r²SCAN is typically 20 to 30% too narrow, by our tests."], "structure": {"cell": {"a": 8.39, "b": 5.62, "c": 11.168, "beta": 108.38}, "sites": [["Ca", "2a", 0.0094, 0, 0.1328], ["Ca", "2a", 0.0405, 0.4331, 0.3934], ["Ca", "2a", 0.3239, 0.4759, 0.1996], ["Te", "2a", 0.2649, 0.9856, 0.952], ["Te", "2a", 0.2945, 0.9595, 0.4346], ["Se", "2a", 0.3498, 0.4757, 0.7196], ["O", "2a", 0.0863, 0.8832, 0.8157], ["O", "2a", 0.123, 0.063, 0.4944], ["O", "2a", 0.1607, 0.2282, 0.0181], ["O", "2a", 0.1787, 0.7299, 0.3176], ["O", "2a", 0.2134, 0.3708, 0.7843], ["O", "2a", 0.2139, 0.753, 0.0541], ["O", "2a", 0.252, 0.5935, 0.5806], ["O", "2a", 0.2411, 0.2015, 0.3126], ["O", "2a", 0.4662, 0.6826, 0.8113], ["O", "2a", 0.4688, 0.2561, 0.6997]], "relaxed_in": "r²SCAN", "starting_structure": "a calculated one from the Open Quantum Materials Database"}, "values": {"refractive_index_at_long_wavelengths": 1.81, "electronic_permittivity": 3.27, "refractive_index_at_589_nm": 1.84, "refractive_index_at_589_nm_by_polarisation": {"perpendicular to the bc plane": 1.78, "along c": 1.86, "along b": 1.87}, "birefringence_at_long_wavelengths": 0.077, "birefringence_at_589_nm": 0.084, "abbe_number": 37, "onset_of_direct_absorption_at_1_per_μm_eV": 5.35, "onset_above_band_gap_eV": 0.13, "onset_of_direct_absorption_at_10_per_μm_eV": 5.62, "direct_absorption_at_589_nm_per_μm": 0, "efficiency_of_an_ideal_solar_cell_0.5_μm_thick_by_direct_absorption_percent": 0.0}, "ground_state": {"method": "r²SCAN", "program": "dft", "energy_above_hull_meV_per_atom": 21, "magnetic_order": "none"}, "notes_on_the_results": {"notes": ["Every transition is moved up by 0.96 eV, which makes the least direct gap 5.33 eV, as in HSE06. The band gap in HSE06 is 5.22 eV, and without phonons nothing is absorbed between the two.", "The transition across r²SCAN's least direct gap, at a point near k = (0.5, 0.28, 0), is weak: its Kane energy 2|p|²/m is 0.23 eV, as a mean over polarisations. The first transition at that point whose mean Kane energy is 1 eV or more lies 1.13 eV higher.", "The polarisations' onsets lie close together: their spread, from where one reaches 1 per μm to where all do, is 0.05 eV.", "Up to 12 eV, the mean ε₂, smoothed by 0.1 eV, has peaks of 3.9 at 7.6 eV and 4.1 at 9.8 eV.", "The onsets share the error of HSE06's gap. In our tests on crystals other than halides to which it gave 4 to 6 eV, HSE06 missed 14 measured band gaps by 0.4 eV on average, nearly always too narrow, and 28 edges of absorption by as much, either way."]}, "run_times": {"this_property": ["HSE06 single point with band energies (32 atoms, 12 k-points, bands at 8 k-points): 51 s on 16 vCPUs (AMD EPYC).", "r²SCAN single point with independent-particle optics (32 atoms, 36 k-points, 18-point k-mesh for the optics, 271 bands, k·p interpolation between the k-points): 62 s on 16 vCPUs (AMD EPYC).", "r²SCAN single point with independent-particle optics (32 atoms, 36 k-points, 1 k-point for the optics, 88 empty bands): 35 s on 16 vCPUs (AMD EPYC).", "Together these used 39 vCPU-minutes."]}}